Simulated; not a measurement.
{"formula": "Ti5CrSb2", "space_group": "I4/mcm", "property": "orbital make-up of the electronic states", "method": {"name": "r²SCAN, with Löwdin's projections of the states", "program": "our DFT code", "known_error": "In our tests on 61 crystals, our DFT code and VASP agreed within 0.05 eV on a centre and 1 point on a share nine times in ten, but another choice of orbitals often changes a share by 10 to 60% of itself, and typically moves a centre by 0.1 eV, or by 0.3 for an early metal's d and 0.7 for a metal's p."}, "notes": ["Our DFT code projects the states on free atoms' orbitals, made orthogonal by Löwdin's method, and our own script averages over energy, so counts and shares are approximate.", "A shell's centre is the mean energy of the middle 80% of its filled states, over all its element's atoms, and its marks are the means around their 10% and 90% points. Its count includes its share of the bonds, so a formally empty shell has one too.", "Energies are from the Fermi level, and states are counted down to −17 eV. A shell may have gaps between its marks, so its centre is a mean and needn't be a level. Weight in a distant band can pull a mark far out, and the centre too.", "Densities of states are of both spins, and are converged to about 5%, except beside narrow peaks and in dips. Those at the Fermi level are averaged over about 0.1 eV, so beside a steep edge they take in its tail.", "The rest of the states lies in shells that aren't named, such as most elements' outer s, or in no orbital, as between the atoms. Most metals' empty p shells aren't projected on, so their neighbours' counts and shares take in part of that weight.", "These states are calculated without spin–orbit coupling, which would split Sb 5p.", "The remaining notes are on the crystal's structure and ground state.", "r²SCAN puts the magnetic metals Cr, Fe and Co too low in energy beside many of their compounds, so one that has been made can seem unstable, most of all where that element is among its competing phases.", "r²SCAN can give a metal moments that are too large, or that the real one lacks, and can choose the wrong order."], "caution": "The crystal's structure or ground state is in some doubt; see the notes after the results.", "values": {"filled_shells": {"Ti 3d": {"electrons_per_atom": 3.0, "centre_eV": -1.46, "lower_mark_eV": -4.0, "upper_mark_eV": -0.3}, "Cr 3d": {"electrons_per_atom": 5.1, "centre_eV": -1.98, "lower_mark_eV": -3.0, "upper_mark_eV": -0.8}, "Sb 5s": {"electrons_per_atom": 1.5, "centre_eV": -10.43, "lower_mark_eV": -11.2, "upper_mark_eV": -7.7}, "Sb 5p": {"electrons_per_atom": 3.8, "centre_eV": -3.81, "lower_mark_eV": -5.5, "upper_mark_eV": -1.9}}, "states_at_the_fermi_level_per_eV_per_atom": 0.73, "mean_states_per_eV_per_atom_in_ranges_from_the_fermi_level": {"−1.5 to 0 eV": 1.05, "−0.3 to 0 eV": 0.94, "0 to 0.3 eV": 0.73, "0 to 1.5 eV": 1.04}, "shares_at_the_fermi_level_percent": {"Ti 3d": 79, "Cr 3d": 8, "Sb 5p": 2, "the rest": 11}, "states_at_the_fermi_level_per_eV_per_atom_of_its_element": {"Ti 3d": 0.92, "Cr 3d": 0.48, "Sb 5s": 0.008, "Sb 5p": 0.064}}, "structure": {"cell": {"a": 10.478, "c": 5.167}, "sites": [["Ti", "4b", 0, 0.5, 0.25], ["Ti", "16k", 0.0733, 0.208, 0], ["Cr", "4a", 0, 0, 0.25], ["Sb", "8h", 0.1627, 0.6627, 0]], "relaxed_in": "r²SCAN", "starting_structure": "a calculated one, made by putting other elements into a structure from the Materials Project or the Crystallography Open Database and relaxing it with the learned potential PET-OMat"}, "ground_state": {"method": "r²SCAN", "program": "our DFT code", "energy_above_hull_meV_per_atom": 44, "magnetic_order": "antiferromagnetic"}, "notes_on_the_results": {"notes": ["Within 1.5 eV of the Fermi level the density of states, per eV and atom and averaged over about 0.1 eV, is highest (1.48) at the upper end of that range. Within 1.5 eV of the Fermi level it is lowest (0.62) at the lower end of that range.", "The remaining notes are on the crystal's structure and ground state.", "Against the structure on which the magnetic orders were first compared, the lowest one's relaxation strains the crystal by up to 1.5% and shifts atoms by up to 0.06 Å."]}, "run_times": {"this_property": ["Our DFT code, r²SCAN single point with density of states (16 atoms, 8×8×8 k-mesh, 14×14×14 k-mesh for the density of states, spin-polarised): 5.0 min on 16 vCPUs (AMD EPYC)."]}}